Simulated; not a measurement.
{"fragment": "CH2C(O)CHC(CH)O", "formula": "C5H4O2", "face": "Rh(111)", "about": "Part of a network of reactions for the thermal atomic layer deposition of Rh on itself. The slab was cut from the crystal at rev-vdW-DF2's lattice (a = 3.811 Å), and is 6.6 Å thick, with its lowest 50% of atoms held. In rev-vdW-DF2's tests of this slab with Cl, CO and an adatom, a finer k-mesh than the energies' moved an energy of adsorption by up to 0.01 eV (0.6%), a wider cell (where the site was the same) by 0.04 eV (2.1%), and more held layers by 0.06 eV (3.0%), where the percentages are of those energies' mean size. The clean slab has no moment in rev-vdW-DF2, but r²SCAN+rVV10 has a magnetic state that is 3 meV an atom lower, which isn't used.", "method": "Plane-wave PAW DFT. rev-vdW-DF2 made the structures and vibrations, from starts that learned potentials proposed, and r²SCAN+rVV10, optB88-vdW and RPBE are single points on those structures. optB88-vdW is close kin to rev-vdW-DF2, so their agreement shows little, and RPBE has no dispersion, so it binds large fragments too weakly. A star marks what is adsorbed. Each fragment is alone in its cell on a clean face, where a film that grows is crowded and rough. Energies are electronic, with no zero-point energy unless they say so. The slab is Rh64, with its lowest 32 atoms held, in a cell of 1.01 nm² by 22.5 Å, with a dipole correction. Its k-mesh is 2×2 shifted for structures and 3×3 shifted for energies, which are extrapolated from a Gaussian smearing of 0.2 eV. Each energy had a search for lower electronic states. rev-vdW-DF2's also tested for a magnet, and the other methods have spin only where it found one. Free molecules and solids were relaxed in rev-vdW-DF2 too, in cells and meshes of their own, and each method has one cutoff for them and the slab. Atoms count as bonded within 1.22 times the sum of their covalent radii plus 0.1 Å, and hollows of different stacking aren't told apart. Wavenumbers are with the slab held still, so by the reduced mass the stretch of a bond to one of its atoms is too low, by up to about half where that atom is much the lighter.", "search": "The learned potential PET-MAD relaxed 64 starts, which were made by docking it at random sites. It then tried 32 changes to the lowest. Another learned potential relaxed 96 more starts. DFT relaxed 5 of the proposed structures.", "known_errors": ["Against 9 binding energies of H, O and small molecules on Ru, Rh and Ir, derived from measurements, the mean absolute error was 0.33 eV (29% of the mean size) in rev-vdW-DF2, 0.49 (43%) in r²SCAN+rVV10, 0.33 (29%) in optB88-vdW and 0.29 (25%) in RPBE. In rev-vdW-DF2, all of them were too strong. RPBE's error is mostly that of NH₃ and two alkanes, which it binds too weakly or not at all. In rev-vdW-DF2, 7 differences between them of over 0.2 eV (0.61 on average) were 25% off, and 100% had the right sign. So rev-vdW-DF2 missed our pass mark (0.2 eV and 25%, with differences under 50% off and 85% right in sign). Trends between faces are barely tested. No measured case had a halogen, a precursor or a large ligand, or was on Mo or a compound.", "A random 75 early fragments were searched again, about three times as hard and from another seed. In rev-vdW-DF2 that found a state over 0.1 eV lower (3% of a mean formation energy) in 6 of them, by at most 0.8 eV. The larger ones among them had had about 50 to 65 starts on PET-MAD, where later ones have 112."], "first_starts_that_became_something_else_on_PET-MAD": {"cyclo[C(O)CH2CHC(O)CH]*": 3, "CH2C(O)CHCHCO*": 3, "CH2C(O)CH(CH)CO*": 1, "cyclo[C(CH)CHC(O)CH2O]*": 1, "others": 3}, "formation_energy_eV": {"reaction": "5 CH4(g) + 2 H2O(g) → CH2C(O)CHC(CH)O* + 10 H2(g)", "rev-vdW-DF2": 5.54, "r²SCAN+rVV10": 6.03, "optB88-vdW": 5.47, "RPBE": 7.88, "range": "2.41 eV, 39% of their mean size (0.56 eV without RPBE)", "signs": "agree"}, "in_rev-vdW-DF2": {"bonded": "C to 2 Rh; C to 1 Rh (×2); O to 1 Rh", "bonds_to_the_slab_Å": {"C1–Rh(s)": [2.05, 2.05], "C5–Rh(s)": [2.1], "C8–Rh(s)": [2.12], "O11–Rh(s)": [2.04]}, "own_bonds_Å": {"C1–C3": 1.49, "C3–O4": 1.22, "C3–C5": 1.52, "C5–C7": 1.47, "C7–C8": 1.45, "C7–O11": 1.32}, "bader_charge_e": -0.72, "bader_charges_e": {"C1": -0.29, "C3": 0.96, "O4": -1.05, "C5": -0.11, "C7": 0.65, "C8": -0.11, "O11": -1.01}, "work_function_eV": {"clean": 5.43, "with_it": 5.8}, "d_band_centre_of_the_bonded_atoms_when_clean_eV": -1.77, "largest_move_of_a_slab_atom_Å": 0.12, "wavenumbers_cm-1": "35 91 109 186 288 299 336 348 399 430 457 560 588 628 661 718 769 816 874 887 939 990 1090 1147 1192 1247 1294 1413 1615 2831 2995 3002 3086", "poses_and_their_eV_above_it_on_the_structures_mesh": [["C to 2 Rh; C to 1 Rh (×2); O to 1 Rh", 0.0], ["C to 2 Rh; C to 1 Rh (×2); O to 1 Rh", 0.05], ["C to 2 Rh; C to 1 Rh (×4); O to 1 Rh (×2)", 0.08], ["C to 2 Rh; C to 1 Rh (×3); O to 1 Rh (×2)", 0.1], ["C to 2 Rh; C to 1 Rh (×4); O to 1 Rh (×2)", 0.13]], "structure_Å": "C1 0.00 0.00 1.63; H2 -0.83 -0.51 2.16; C3 0.91 0.64 2.62; O4 0.68 0.59 3.82; C5 2.15 1.35 2.12; H6 3.07 0.94 2.56; C7 2.17 2.82 2.13; C8 0.96 3.62 2.22; H9 0.08 3.13 2.66; H10 1.13 4.64 2.57; O11 3.34 3.43 2.08; Rh(s) -0.50 1.26 0.09; Rh(s) 0.88 -1.06 0.11; Rh(s) 2.25 1.25 0.03; Rh(s) 0.84 3.63 0.10; Rh(s) 3.59 3.61 0.07"}, "run_times": ["a search for a fragment's poses with the learned potential PET-MAD (75 atoms): 247 s on 16 vCPUs (AMD EPYC).", "relaxations with a learned potential, and not DFT (75 atoms): 11 s on one shared H100.", "rev-vdW-DF2 relaxation of a slab, 6 runs (64 to 75 atoms): 27 to 91 s each on 16 vCPUs (AMD EPYC).", "rev-vdW-DF2 single point on a slab, with a search for lower electronic states, 4 runs (64 to 75 atoms): 21 to 254 s each on 16 vCPUs (AMD EPYC).", "r²SCAN+rVV10 single point on a slab, with a search for lower electronic states, 2 runs (64 to 75 atoms): 103 to 135 s each on 16 vCPUs (AMD EPYC).", "optB88-vdW single point on a slab, with a search for lower electronic states, 2 runs (64 to 75 atoms): 43 to 50 s each on 16 vCPUs (AMD EPYC).", "RPBE single point on a slab, with a search for lower electronic states, 2 runs (64 to 75 atoms): 26 to 37 s each on 16 vCPUs (AMD EPYC).", "rev-vdW-DF2 force constants of an adsorbate by finite differences in the DFT code, 2 runs (75 atoms): 343 to 421 s each on 16 vCPUs (AMD EPYC)."]}